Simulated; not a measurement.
{"formula": "CaAl2Se2S2", "space_group": "Cccm", "property": "band gap under pressure", "method": {"name": "r²SCAN, from cells of slightly less and more volume with the shape and atoms relaxed, at 0 K", "program": "dft", "known_error": "In our tests of r²SCAN on nine mostly stiff crystals without moments, the gap's dE/d ln V was on average 1.0 eV from the measured one and its dE/dP 7 meV per GPa, though a soft crystal's error per GPa can be many times that."}, "notes": ["The remaining notes are on the crystal's structure and ground state.", "The gap in r²SCAN is typically 20 to 30% too narrow, by our tests."], "caution": "Some of these results are doubtful; see the notes after them.", "values": {"gap_slope_with_pressure_meV_per_GPa": -26.9, "gap_slope_with_log_volume_eV": 1.05, "least_direct_gap_slope_with_log_volume_eV": 0.64, "hydrostatic_bulk_modulus_GPa": 38.9}, "structure": {"cell": {"a": 6.097, "b": 10.327, "c": 10.559}, "sites": [["Ca", "4a", 0, 0, 0.25], ["Al", "8l", 0.0075, 0.2639, 0], ["Se", "8k", 0.25, 0.25, 0.3289], ["S", "8l", 0.227, 0.0849, 0]], "relaxed_in": "r²SCAN", "starting_structure": "a calculated one, made by putting other elements into a structure from the Materials Project or the Crystallography Open Database and relaxing it with the learned potential PET-OMat"}, "ground_state": {"method": "r²SCAN", "program": "dft", "energy_above_hull_meV_per_atom": 15, "band_gap_eV": 3.77, "magnetic_order": "none"}, "notes_on_the_results": {"notes": ["With 2% less and more volume (steps of 0.02 in ln V), and the shape and atoms relaxed, the pressure changes by +0.82 and −0.74 GPa, which is a bulk modulus of 38.9 GPa. Each 1% of volume changes a by 0.16%, b by 0.42% and c by 0.42%.", "The r²SCAN gap changes by −24 meV when squeezed and by +18 meV when stretched, so dE/d ln V is 1.05 eV and dE/dP is −26.9 meV per GPa.", "The least direct gap changes by −15 meV when squeezed and by +10 meV when stretched, so its dE/d ln V is 0.64 eV and its dE/dP is −16.4 meV per GPa.", "A slope of under 1 eV in the volume is within the method's error, so even its sign is unsure."]}, "run_times": {"this_property": ["r²SCAN relaxation in a fixed cell, 6 runs (14 atoms, 120 k-points): from 8 s (1 step) to 25 s (5 steps) on 16 vCPUs (AMD EPYC), summing to 93 s.", "r²SCAN single point with band energies, 3 runs (14 atoms, 32 k-points, bands at 54 k-points): 8 to 10 s each on 16 vCPUs (AMD EPYC), summing to 26 s.", "Together these used 32 vCPU-minutes."]}}